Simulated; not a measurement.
{"formula": "RbMnOSe", "space_group": "Pmmn", "property": "relaxed structure and formation energy", "method": {"name": "r²SCAN", "program": "dft", "known_error": "On magnetic metals in our tests, it missed measured formation enthalpies by 0.08 eV per atom and volumes by 2% on average. Its competing phases and elements may have used any of our builds. Put on one zero, their energies agreed within 0.13 meV per atom in nine of ten, but about one magnetic run in fifty ended in another state."}, "notes": ["The hull is built from a list of measured and predicted phases of these elements, in the same method. Most of those were relaxed by a learned potential and then loosely by DFT, which in a few left the potential's cell as it was.", "In our tests the cohesive energies of 22 transition metals missed by 0.4 eV per atom on average, and a compound carries its elements' errors in proportion.", "The states at the Fermi level are averaged over about 0.1 eV.", "A label such as Rb1 counts that element's sites, in the structure's order.", "Our list of phases has no other structure of this formula, so none was compared.", "Without a U, r²SCAN can turn an insulating sulfide or selenide with moments into a metal, as r²SCAN did GaV₄S₈ in our tests, though most such metals had no gap in HSE06 either.", "r²SCAN can give a metal moments that are too large, or that the real one lacks, and can choose the wrong order."], "values": {"formation_energy_eV_per_atom": -1.417, "energy_above_hull_meV_per_atom": 176, "cohesive_energy_eV_per_atom": 3.75, "band_gap_eV": 0.0, "states_at_fermi_level_per_eV_per_atom": 0.12, "unenhanced_sommerfeld_coefficient_mJ_per_K2_per_mol_of_atoms": 0.27, "density_g_per_cm3": 4.35, "volume_Å3_per_atom": 22.44, "magnetic_order": "antiferromagnetic", "kind_of_order_is_decided_in_this_method": true, "net_moment_μB_per_formula_unit": 0.0, "dimensions_of_bonding": 3, "is_polar": false, "nearest_neighbours_Å": {"Mn–O": 2.08, "Mn–Se": 2.66, "Rb–O": 2.85, "Rb–Se": 3.26}, "neighbours": {"Rb1": "6 Se (2 at 3.43 and 4 at 3.50 Å)", "Rb2": "2 O at 2.85 Å (59° apart) and 4 Se at 3.26 Å", "Mn": "4 O (2 at 2.08 and 2 at 2.09 Å), 1 Se at 2.66 Å and 2 Mn at 2.89 and 2.91 Å", "O": "4 Mn (2 at 2.08 and 2 at 2.09 Å) and 1 Rb at 2.85 Å", "Se": "1 Mn at 2.66 Å, 2 Se at 2.77 and 3.03 Å and 5 Rb (2 at 3.26, 1 at 3.43 and 2 at 3.50 Å)"}, "shortest_distances_of_other_pairs_Å": {"Rb–Mn": 3.38, "Rb–Rb": 3.64}, "lowest_mixture_of_other_formulas": [{"formula": "Rb2MnSe2", "space_group": "Ibam", "share_of_atoms": 0.469, "formation_energy_eV_per_atom": -1.289, "structure_is_from": "the Materials Project"}, {"formula": "Mn3O4", "space_group": "I4_1/amd", "share_of_atoms": 0.219, "formation_energy_eV_per_atom": -2.083}, {"formula": "RbMn3O6", "space_group": "C2/c", "share_of_atoms": 0.208, "formation_energy_eV_per_atom": -2.078, "structure_is_by_analogy": true}, {"formula": "Rb2Se3", "space_group": "Cmc2_1", "share_of_atoms": 0.104, "formation_energy_eV_per_atom": -0.96, "structure_is_from": "the Materials Project"}], "energy_above_that_mixture_meV_per_atom": 176}, "structure": {"origin_choice": 2, "cell": {"a": 5.635, "b": 5.8, "c": 10.985}, "sites": [["Rb", "2a", 0.25, 0.25, 0.0698], ["Rb", "2b", 0.25, 0.75, 0.27], ["Mn", "4e", 0.25, 0.0007, 0.5473], ["O", "4f", 0.5019, 0.25, 0.5037], ["Se", "4e", 0.25, 0.511, 0.7897]], "relaxed_in": "r²SCAN", "before_relaxation": {"source": "a calculated one from the Open Quantum Materials Database", "space_group": "P2_1/m", "cell": {"a": 5.866, "b": 5.738, "c": 11.106, "beta": 91.17}, "sites": [["Rb", "2e", 0.2441, 0.25, 0.229], ["Rb", "2e", 0.7495, 0.25, 0.4316], ["Mn", "2e", 0.4992, 0.25, 0.9532], ["Mn", "2e", 0.9987, 0.25, 0.9512], ["O", "4f", 0.2499, 0.0026, 0.0057], ["Se", "2e", 0.0222, 0.25, 0.7037], ["Se", "2e", 0.4775, 0.25, 0.7039]]}}, "notes_on_the_results": {"notes": ["DFT reaches this structure both by itself and after a learned potential has taken the relaxation's first steps. No distortion of lower symmetry was looked for, except any that an order of spins or orbitals brings, so the crystal may be unstable against one.", "The crystal's relaxation began in space group P2_1/m with 16 atoms in the primitive cell, and ended within 0.03 Å of the higher symmetry of space group Pmmn.", "Through its 4 O and 1 Se, Mn shares edges with 4 Mn, and corners with 4 Mn (Mn–O–Mn 178°). That count leaves out Rb.", "The formation energy is relative to bcc Rb, antiferromagnetic δ-Mn (lower in r²SCAN than its usual form), O₂ molecules and trigonal Se.", "Its electrons could fill whole bands, but these overlap the next by at least 1.71 eV."]}, "run_times": {"relaxation_and_ground_state": ["The learned potential PET-OMat, first guess at the structure, which DFT may not use (16 atoms): 8 s on 4 vCPUs (AMD EPYC).", "r²SCAN single point, 2 runs (16 atoms, 24 k-points, spin-polarised): 27 s each on 4 vCPUs (Intel Xeon).", "r²SCAN single point, 15 runs (spin-polarised, light settings): from 15 s to 61 s (both of those: 32 atoms, 64 k-points) on 16 vCPUs, summing to 11 min.", "r²SCAN relaxation, 8 runs (spin-polarised): from 16 s (16 atoms, 48 k-points, 5 steps) to 4.7 min (16 atoms, 280 k-points, 6 steps) on 16 vCPUs (Intel Xeon), summing to 20 min.", "r²SCAN single point with band energies (16 atoms, 280 k-points, bands at 195 k-points, spin-polarised): 2.1 min on 16 vCPUs (Intel Xeon).", "Together these used 8.8 vCPU-hours."]}}